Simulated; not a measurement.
{"formula": "Sc2HfP", "space_group": "Cmcm", "property": "plasma frequency and Fermi velocity", "method": {"name": "r²SCAN", "program": "The DFT code and BoltzTraP2 26.3.1", "known_error": "In our tests on 28 metals, its plasma frequencies missed the measured ones by 13% in the median and were mostly too high, most of all in the magnets Fe and FeSn, at 1.7 and 2.6 times the measured."}, "notes": ["BoltzTraP2 interpolated the bands from 551 irreducible k-points. The sums over the Fermi surface are at 300 K, without spin–orbit coupling. The plasma frequency is Drude's, unscreened. All electrons are taken to have one mean free path λ, which isn't calculated. Correlations that make electrons heavier are left out."], "structure": {"cell": {"a": 3.572, "b": 10.6, "c": 8.327}, "sites": [["Sc", "8f", 0, 0.1396, 0.0484], ["Hf", "4c", 0, 0.4333, 0.25], ["P", "4c", 0, 0.7438, 0.25]], "relaxed_in": "r²SCAN", "starting_structure": "a calculated one from the Alexandria database"}, "values": {"plasma_frequency_eV": 2.67, "rms_fermi_velocity_1e5_m_per_s": 2.92, "resistivity_times_mean_free_path_1e-16_ohm_m2": 21.0, "lowest_plasma_frequency_eV": 1.13, "highest_plasma_frequency_eV": 3.51, "resistivity_times_mean_free_path_along_best_axis_1e-16_ohm_m2": 11.8, "resistivity_times_mean_free_path_along_worst_axis_1e-16_ohm_m2": 98.7}, "ground_state": {"method": "r²SCAN", "program": "dft", "energy_above_hull_meV_per_atom": 57, "magnetic_order": "none"}, "notes_on_the_results": {"notes": ["The plasma frequency is 3.51 eV along a, 2.80 along c and 1.13 along b, with a root mean square of 2.67. On their own k-mesh, these sums have 0.63 states per eV and atom at the Fermi level.", "The resistivity times λ is 11.8 × 10⁻¹⁶ Ω m² along a, 20.9 along c and 98.7 along b, with a harmonic mean of 21.0."]}, "run_times": {"this_property": ["r²SCAN single point with band energies (8 atoms, 288 k-points, bands at 88 k-points): 18 s on 4 vCPUs (AMD EPYC).", "r²SCAN single point with band energies, 4 runs (8 atoms, 288 k-points): from 9 s (bands at 238 k-points) to 16 s (bands at 320 k-points) on 16 vCPUs (AMD EPYC), summing to 45 s.", "BoltzTraP2, band interpolation and Boltzmann transport, 3 runs (8 atoms, 6 bands): from 3 s (88 irreducible k-points) to 4 s (551 irreducible k-points) on 4 vCPUs (Intel Xeon), summing to 10 s.", "Together these used 14 vCPU-minutes."]}}